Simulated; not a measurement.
{"property": "binding of a point defect to a dislocation", "host": "Si", "host_structure": "diamond-cubic", "dislocation": "90° Shockley partial", "burgers_vector": "1/6⟨112⟩, 2.22 Å long", "line": "⟨110⟩", "glide_plane": "{111}", "form": "glide set, with the single-period reconstruction, which in r²SCAN lies 0.06 eV/Å above the lowest form found", "defect": "Ag in place of Si", "series": ["Substitutes for Si, and its vacancy, at the 90° Shockley partial (single period) in Si, by defect", "Ag in place of Si at the dislocations of Si, by dislocation", "Substitutional Ag at the 90° Shockley partial (single period) in diamond-cubic elements, by host"], "definition": "The defect's energy in the perfect crystal less that at its best place found at the core, each over the same cell without it, so that a positive value means attraction. The defect is defined by the atoms added and removed, and may take any shape. The main value has the Fermi level at the middle of each method's own gap, and on each side the charge that HSE06 makes stable there, among those found. The cores' own bands keep their filling.", "cell": "A periodic cell of 576 atoms, 15.4 Å long along the line, has two straight dislocations of opposite sign, joined by a ribbon of intrinsic stacking fault. Each lies 19 Å from the nearest other, and the cell was strained to cancel its mean stress, except along the line. One dislocation takes the defect.", "method": "Plane-wave PAW DFT in our DFT code, at 0 K, with no vibrations or spin–orbit coupling. Every run has a cutoff of 330 eV (the middle of its fade, and below the program's default for many elements) and Gaussian smearing of 0.01 eV. r²SCAN relaxed the structures, at its own lattice. The values in HSE06 and a dielectric-dependent r²SCAN hybrid (8.5% exact exchange, which is 1/ε∞ in r²SCAN) are single points on those. Each supercell's energy follows our DFT code's search for lower electronic states, magnetic ones included. The reference is a perfect supercell of 576 atoms with the same length along the line. Forces are under 0.02 eV/Å, at the k-point (¼, ¼, ¼). Charged cells have Kumagai and Oba's correction, with r²SCAN's static permittivity (a mean of 11.7), and the two cells are aligned by the potential at the atoms farthest from the cores. A charge counts only where our own test finds its carriers bound to the defect, and not spread through the cell or along a core. A carrier that only a hybrid's own relaxation would trap is missed.", "search": "At the core the learned potential PET-MAD made 64 relaxations, from unlike sites and from random leaps. At each charge of the main search another learned potential relaxed 44 starts. DFT relaxed 14 structures: the lowest of those and some sites picked for their strain or bonding, and at other charges its own lowest and some with a bond opened. The perfect crystal was searched likewise, with 11 in DFT.", "known_errors": "This kind of calculation missed its small check against measurements. In Si, r²SCAN binds neutral O 44% and neutral B 90% more strongly than measured, and neutral Au 53% more weakly, though measurements average over sites. A weaker check of sites, mostly against images of nitride alloys, passed with 9 of 10: in eight cases in GaN, AlN and diamond (four from one experiment) r²SCAN puts the solute on the observed side of the core, as its size alone would, and in GaN it picks the dislocation that gathers more Al, but not the one that gathers more Mg. Binding energies in other hosts, and the charge levels, are unchecked. In 15 repeats, a cell with 1.8 times the atoms changed r²SCAN's binding by 0.025 eV (3%) on average, and by up to 0.08 eV (20%) for a charged dopant in GaAs. In 5, a longer line changed it by 0.016 eV (1%) on average. In 29 random cases, two searches from different seeds, one twice as wide and neither with exchanges of atoms, gave main values within 0.05 eV in 25. For a vacancy and an interstitial in SiC they differed by 0.6 and 0.7 eV (19 and 66%). In 6 cases the energy at some charge differed by over 0.1 eV, so the other charges and the levels are less sure. On 67 bindings in 14 semiconductors, r²SCAN in VASP differed by 0.024 eV (2%) on average, and at most by 0.18 eV (43%), for Cu in InP. That leaves out five in which VASP ended in another spin state, and those in which it gave no value. In 58 tests of r²SCAN, PBEsol and RPBE on small cells, these settings gave forces within 0.5% of those at 600 eV with the default cores.", "charge": {"at_the_core": 0, "in_the_perfect_crystal": 0}, "binding_energy_eV": {"r²SCAN": 1.58, "HSE06": 1.67, "dielectric-dependent r²SCAN hybrid": 1.61}, "agreement": "All find attraction. They span 0.09 eV, or 6% of their mean size.", "by_charge": {"+3": {"r²SCAN at the core": "leaves holes in a band", "r²SCAN in the perfect crystal": "4 Si at 2.48–2.49 Å, 0.0 μB, and metastable, as freeing carriers to a band gains 0.32 eV"}, "+2": {"r²SCAN at the core": "not calculated", "r²SCAN in the perfect crystal": "4 Si at 2.47–2.49 Å, 1.0 μB, and metastable, as freeing carriers to a band gains 0.10 eV"}, "+1": {"r²SCAN at the core": "4 Si at 2.45–2.55 Å, 0.0 μB", "r²SCAN in the perfect crystal": "4 Si at 2.45–2.46 Å, 0.0 μB", "binding_eV": {"r²SCAN": 1.63, "HSE06": 1.81}}, "0": {"r²SCAN at the core": "4 Si at 2.43–2.51 Å, 1.0 μB", "r²SCAN in the perfect crystal": "4 Si at 2.46 Å, 3.0 μB", "binding_eV": {"r²SCAN": 1.58, "HSE06": 1.67}}, "−1": {"r²SCAN at the core": "4 Si at 2.42–2.46 Å, 0.0 μB", "r²SCAN in the perfect crystal": "4 Si at 2.42 Å, 0.0 μB", "binding_eV": {"r²SCAN": 1.71, "HSE06": 1.8}}, "−2": {"r²SCAN at the core": "not calculated", "r²SCAN in the perfect crystal": "4 Si at 2.40–2.41 Å, 1.0 μB, and metastable, as freeing carriers to a band gains 0.13 eV"}}, "charge_levels": {"about": "Transitions between the charges that count, in eV above the perfect crystal's valence edge, so with no shallow, hydrogen-like ones. HSE06 has only the charges that r²SCAN makes stable, or nearly so, in or near its gap, at the core or in the crystal. The core's are given only within the window in which the clean core stays neutral, as judged by the clean array's bands and by opening a bond to trap two carriers.", "r²SCAN": {"crystal's_gap": 0.77, "in_the_perfect_crystal": {"+1/0": 0.08, "0/−1": 0.55}, "window": [0.08, 0.59], "at_the_core": {"+1/0": 0.13, "0/−1": 0.43}, "binding_eV_with_the_Fermi_level_at_the_window's_ends": [1.63, 1.71]}, "HSE06": {"crystal's_gap": 1.15, "in_the_perfect_crystal": {"+1/0": 0.16, "0/−1": 0.78, "−1/−2": 1.13}, "window": [0.1, 0.98], "at_the_core": {"+1/0": 0.3, "0/−1": 0.66}, "binding_eV_with_the_Fermi_level_at_the_window's_ends": [1.81, 1.8]}}, "by_place": {"about": "r²SCAN's binding at each unlike place that it relaxed, with the charge −1 there and in the perfect crystal.", "columns": ["x from the core's middle (Å)", "y", "the clean site's volume (% over the crystal's)", "nearest atoms", "binding (eV)"], "rows": [[1.1, -0.4, -1.2, "4 Si at 2.42–2.46 Å", 1.71], [-0.8, -0.4, 0.0, "4 Si at 2.42–2.47 Å", 1.56], [-2.0, 0.5, 1.1, "4 Si at 2.39–2.49 Å", 1.21], [0.5, 3.4, 6.3, "4 Si at 2.46–2.48 Å", 0.75], [-0.4, -3.7, -6.1, "4 Si at 2.37–2.40 Å", 0.14], [-8.3, 9.9, 0.0, "4 Si at 2.41–2.42 Å", 0.12, "between the dislocations"]]}, "structures_in_r²SCAN": {"about": "Of the main states. Atoms are given in Å from the guest, with z along the line, and at the core y normal to {111}. The crystal's nearest neighbours are 2.36 Å apart. A Löwdin charge depends on its basis, and suits only a comparison of the two places.", "clean_core": {"period_ang": 3.85, "in_7.70_ang_of_line": {"rings_of_3_4_5_or_7_atoms": {"5": 2, "7": 6}, "atoms_without_their_four_usual_neighbours": {}}, "shortest_and_longest_bonds_ang": {"Si–Si": [2.31, 2.45]}, "least_and_greatest_bond_angle_deg": [97, 134]}, "at_the_core": {"ang_from_the_core's_middle": 1.1, "side": "level with its middle", "clean_site's_Voronoi_volume_percent_over_the_crystal's": -1.2, "clean_site's_neighbours": {"Si": 4}, "electron's_potential_energy_at_the_clean_site_over_the_far_atoms'_eV": -0.08, "nearest_atoms": "4 Si at 2.43–2.51 Å", "ang_off_its_site": 0.29, "host_atoms_that_moved_over_0.3_bonds": 0, "Lowdin_charge_e": 0.73, "moment_added_to_the_cell_muB": 1.0, "guest's_Hirshfeld_moment_muB": 0.13, "atoms": ["Ag 0.00 0.00 0.00", "Si 0.94 0.82 2.09", "Si 1.35 0.75 -1.91", "Si -2.09 -0.14 1.34", "Si 0.63 -2.40 -0.36", "Si -2.95 0.76 -0.67", "Si -2.02 -0.15 -2.74", "Si -1.51 -3.23 -0.46", "Si 0.75 3.16 1.68", "Si 0.22 -0.15 -3.70", "Si 3.28 0.04 1.78", "Si -2.52 -2.43 1.48", "Si 0.82 3.09 -2.18", "Si 1.65 -3.12 1.62", "Si -0.41 3.86 -0.30", "Si 0.11 -0.13 4.10", "Si 3.57 0.05 -2.09", "Si -2.73 3.13 -0.43", "Si -2.51 -2.42 -2.41"]}, "in_the_perfect_crystal": {"nearest_atoms": "4 Si at 2.46 Å", "ang_off_its_site": 0.0, "host_atoms_that_moved_over_0.3_bonds": 0, "Lowdin_charge_e": 0.69, "moment_added_to_the_cell_muB": 3.0, "guest's_Hirshfeld_moment_muB": 0.48, "relaxation_volume_from_the_cell's_pressure_ang3": 4.9, "atoms": ["Ag 0.00 0.00 0.00", "Si 1.16 -0.83 2.00", "Si 1.16 -0.83 -2.01", "Si 0.00 2.46 0.00", "Si -2.32 -0.82 0.00", "Si 0.00 0.00 3.86", "Si 0.00 0.00 -3.86", "Si -1.12 3.16 1.93", "Si -3.35 0.00 1.93", "Si 2.23 3.15 0.00", "Si -1.12 3.16 -1.94", "Si 3.35 0.00 1.93", "Si -3.35 0.00 -1.94", "Si 3.35 0.00 -1.93", "Si -2.23 -3.16 0.00", "Si 1.12 -3.16 1.93", "Si 1.12 -3.16 -1.93"]}}, "run_times": ["r²SCAN relaxation of the host alone in the dipole's cell, with a search for lower electronic states, in our DFT code (576 atoms): 340 s on 32 vCPUs (AMD EPYC).", "a search of a defect's sites and shapes, with the learned potential PET-MAD, 2 runs (576 atoms): 210 to 321 s each on 16 vCPUs (AMD EPYC, Intel Xeon).", "r²SCAN relaxation of the defect in the dipole's cell, with a search for lower electronic states, in our DFT code, 14 runs (576 atoms): 44 to 104 s each on one H100.", "relaxations with a learned potential, and not DFT, 10 runs (576 atoms): 3 to 9 s each on one shared H100.", "HSE06 single point of the defect in the dipole's cell, with a search for lower electronic states, in our DFT code, 3 runs (576 atoms): 55 to 64 s each on one H100.", "HSE06 single point of the host alone in the dipole's cell, with a search for lower electronic states, in our DFT code (576 atoms): 47 s on one H200.", "r²SCAN relaxation of carriers that the clean core traps, in the dipole's cell, with a search for lower electronic states, in our DFT code, 2 runs (576 atoms): 328 to 1,663 s each on 32 vCPUs (AMD EPYC).", "dielectric-dependent r²SCAN hybrid single point of the defect in the dipole's cell, with a search for lower electronic states, in our DFT code (576 atoms): 74 s on one H100.", "dielectric-dependent r²SCAN hybrid single point of the host alone in the dipole's cell, with a search for lower electronic states, in our DFT code (576 atoms): 59 s on one H200.", "r²SCAN relaxation of the host alone in the perfect supercell, with a search for lower electronic states, in our DFT code (576 atoms): 321 s on 32 vCPUs (AMD EPYC).", "r²SCAN relaxation of the defect in the perfect supercell, with a search for lower electronic states, in our DFT code, 11 runs (576 atoms): 48 to 95 s each on one H100.", "HSE06 single point of the defect in the perfect supercell, with a search for lower electronic states, in our DFT code, 6 runs (576 atoms): 55 to 414 s each on one H100.", "HSE06 single point of the host alone in the perfect supercell, with a search for lower electronic states, in our DFT code (576 atoms): 47 s on one H100.", "dielectric-dependent r²SCAN hybrid single point of the defect in the perfect supercell, with a search for lower electronic states, in our DFT code (576 atoms): 101 s on one H100.", "dielectric-dependent r²SCAN hybrid single point of the host alone in the perfect supercell, with a search for lower electronic states, in our DFT code (576 atoms): 56 s on one H200."]}